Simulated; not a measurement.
{"formula": "Y4Hf3O12", "space_group": "P-1", "property": "Seebeck coefficient against doping and temperature", "of": {"carriers": "holes"}, "method": {"name": "Boltzmann equation at a constant relaxation time, on r²SCAN's bands with spin–orbit coupling", "program": "The DFT code and BoltzTraP2 26.3.1", "known_error": "In our only tests with gaps over 1 eV in r²SCAN, on three oxides and TiCoSb, whose gaps reach 2.2 eV, it fell short of all 14 measured coefficients, typically by a third. Our checks add no k-points between the lines that a note describes, so a value can occasionally be off by several times what they show, above all where many bands cross near an edge, as in a supercell."}, "notes": ["Each mass is that of one parabolic band with as many holes and the same conductivity or Seebeck coefficient.", "The values without an axis are for grains of all orientations side by side. In so low a symmetry the axes are the conductivity's principal ones, which are found anew at each doping and temperature.", "While one sign of carrier conducts, the coefficient depends on how the relaxation time changes with energy, and not on its length. The second set of values has scattering in proportion to the density of states, which in doped crystals missed measurements by more, nearly always falling short, and sometimes had the wrong sign.", "Doping only moves the Fermi level in the static crystal's bands, which is crude at 10²¹ per cm³. Phonon drag and polarons are left out, and whether the crystal can be so doped or so heated isn't calculated.", "The remaining notes are on the crystal's structure and ground state.", "The gap in r²SCAN is typically 20 to 30% too narrow, by our tests."], "caution": "Some of these results are doubtful; see the notes after them.", "values": {"net_doping_per_cm3": [1e+18, 1e+19, 1e+20, 1e+21], "seebeck_coefficient_microvolt_per_K": {"300 K": [760, 562, 364, 170], "600 K": [829, 630, 432, 235], "900 K": [864, 666, 467, 269]}, "seebeck_coefficient_with_scattering_by_density_of_states_microvolt_per_K": {"300 K": [719, 520, 323, 138], "600 K": [808, 610, 412, 218], "900 K": [852, 654, 456, 260]}, "seebeck_coefficient_by_axis_microvolt_per_K": {"best conducting": {"300 K": [758, 559, 362, 168], "600 K": [822, 624, 425, 228], "900 K": [null, null, null, null]}, "second": {"300 K": [751, 553, 355, 163], "600 K": [null, null, null, null], "900 K": [null, null, null, null]}, "third": {"300 K": [777, 578, 380, 185], "600 K": [846, 647, 449, 252], "900 K": [877, 679, 480, 282]}}, "conductivity_over_relaxation_time_1e18_per_ohm_m_s": {"300 K": [0.0029, 0.029, 0.28, 2.4], "600 K": [0.0017, 0.017, 0.17, 1.6], "900 K": [null, null, null, null]}, "conductivity_over_relaxation_time_by_axis_1e18_per_ohm_m_s": {"best conducting": {"300 K": [0.0038, 0.038, 0.37, 3.2], "600 K": [0.0022, 0.022, 0.21, 2.0], "900 K": [null, null, null, null]}, "second": {"300 K": [0.0029, 0.029, 0.28, 2.4], "600 K": [null, null, null, null], "900 K": [null, null, null, null]}, "third": {"300 K": [0.002, 0.02, 0.19, 1.7], "600 K": [0.0013, 0.013, 0.13, 1.3], "900 K": [0.0011, 0.011, 0.11, 1.0]}}, "fermi_level_below_the_valence_band_top_eV": {"300 K": [-0.18, -0.12, -0.06, 0.01], "600 K": [-0.41, -0.29, -0.17, -0.05], "900 K": [-0.66, -0.48, -0.3, -0.12]}, "conductivity_mass_in_electron_masses": {"300 K": [9.8, 9.8, 9.9, 12], "600 K": [17, 17, 17, 18], "900 K": [null, null, null, null]}, "seebeck_mass_in_electron_masses": {"300 K": [7.9, 7.9, 7.8, 7.4], "600 K": [6.7, 6.7, 6.7, 6.5], "900 K": [5.9, 5.9, 5.9, 5.7]}, "highest_power_factor_over_relaxation_time_1e10_W_per_m_K2_s": {"300 K": 7.1, "600 K": 8.7, "900 K": null}, "doping_at_that_power_factor_per_cm3": {"300 K": 8e+20, "600 K": 1e+21, "900 K": null}, "seebeck_coefficient_at_that_power_factor_microvolt_per_K": {"300 K": 189, "600 K": 235, "900 K": null}, "gap_of_these_bands_eV": 5.04}, "structure": {"cell": {"a": 6.336, "b": 6.432, "c": 12.714, "alpha": 99.26, "beta": 99.21, "gamma": 99.31}, "sites": [["Y", "2i", 0.1139, 0.1332, 0.4016], ["Y", "2i", 0.1909, 0.3888, 0.6822], ["Y", "2i", 0.2045, 0.3902, 0.1815], ["Y", "2i", 0.358, 0.6951, 0.9483], ["Hf", "2i", 0.1073, 0.1426, 0.9055], ["Hf", "2i", 0.3525, 0.6708, 0.4476], ["Hf", "2i", 0.4911, 0.9929, 0.7467], ["O", "2i", 0.0647, 0.8337, 0.9622], ["O", "2i", 0.0698, 0.4129, 0.8426], ["O", "2i", 0.0916, 0.8182, 0.4615], ["O", "2i", 0.0952, 0.4338, 0.343], ["O", "2i", 0.1796, 0.0545, 0.7165], ["O", "2i", 0.1851, 0.0328, 0.2039], ["O", "2i", 0.3132, 0.402, 0.028], ["O", "2i", 0.3287, 0.423, 0.534], ["O", "2i", 0.4223, 0.076, 0.9046], ["O", "2i", 0.4263, 0.7005, 0.2944], ["O", "2i", 0.4273, 0.6835, 0.7783], ["O", "2i", 0.476, 0.1161, 0.4106]], "relaxed_in": "r²SCAN", "starting_structure": "a guess, made by putting other elements into another crystal's structure, and relaxing or resizing it with learned potentials"}, "ground_state": {"method": "r²SCAN", "program": "dft", "energy_above_hull_meV_per_atom": 10, "magnetic_order": "none"}, "notes_on_the_results": {"notes": ["The holes are so heavy that they may hop rather than move in bands, which the calculation assumes.", "The bands have a gap of 5.04 eV, against a gap of 5.05 eV without spin–orbit coupling.", "The sums count the calculated bands' states within 1.2 eV of the band edges, with BoltzTraP2's limit on the Fermi function's argument (fd._FD_XMAX) set to 60. For the second set, our script finds the mean squared velocity at each energy in bins of 0.005 meV, on up to eight randomly shifted k-meshes.", "BoltzTraP2 interpolated the bands from 690 k-points that symmetry leaves distinct, and misses further points near the edges by about 3 meV. The crystal's lattice planes lie up to 12.3 Å apart, so each k-point near a band edge was put on a line of 16 across the zone, at right angles to those planes. As a check, the sums were repeated with lines of half as many, and with a Fourier series that is smoother from one line to the next, each time with other random shifts. That changes the given tables of Seebeck coefficients and conductivities by 5% or less, with a coefficient's size taken as at least 86 μV/K and at most 500. Any that it changes by over 5%, or doesn't give, is null, as is an axis's coefficient wherever its conductivity is. So is any mass or power factor that rests on one, or itself changes by over 10%, or whose best doping isn't settled.", "The highest power factor is sought among the dopings of 10¹⁷ to 10²¹ per cm³ that give the coefficient the carriers' own sign, and leave the Fermi level within 0.5 eV of the gap. At 600 K it is still rising at one of those limits.", "The remaining notes are on the crystal's structure and ground state.", "The crystal lies 10 meV per atom above another structure of this formula, one from our own calculations in space group P-1 too but with its atoms arranged differently."]}, "run_times": {"this_property": ["r²SCAN+SOC single point with band energies, 2 runs (38 atoms, 24 k-points): 2.1 min (bands at 51 k-points) and 3.0 min (bands at 75 k-points) on 16 vCPUs (Intel Xeon).", "r²SCAN+SOC single point with band energies, 6 runs (38 atoms, 24 k-points, bands at 101 k-points): 2.0 to 6.7 min each on 16 vCPUs (Intel Xeon), summing to 24 min.", "BoltzTraP2, band interpolation and Boltzmann transport, 3 runs (38 atoms, 37 bands): from 31 s (346 irreducible k-points) to 46 s (690 irreducible k-points) on 4 vCPUs (AMD EPYC), summing to 1.9 min.", "Together these used 7.8 vCPU-hours."]}}